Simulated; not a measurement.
{"material": "amorphous Fe₆₈B₂₃Nb₉", "nominal_atomic_percent": {"B": 23.0, "Fe": 68.0, "Nb": 9.0}, "how_its_cells_were_made": "The learned potential PET-OMat-S 1.0 cooled 4 melts of about 100 atoms (starting temperature 2900 to 3400 K) at 80 to 93 K/ps, with its pressure corrected to DFT's, to 45% of their starting temperature, and then to 300 K in a few ps. VASP, in r²SCAN at one k-point, with collinear spin from a ferromagnetic start, then relaxed each glass's atoms and volume at 0 K. So fast a quench leaves more disorder than a real glass has, and the composition may really crystallise or unmix.", "cell": "Number 2 of 4. One cell's values scatter about the glass's.", "atoms_in_the_cell": {"B": 23, "Fe": 68, "Nb": 9}, "structure": {"method": "A learned potential's quench, relaxed in r²SCAN by VASP.", "cubic_cell_side_angstrom": 10.3, "positions_angstrom": {"B": [[9.25, 3.05, 3.44], [9.15, 8.21, 5.13], [3.43, 8.75, 3.86], [9.84, 4.09, 8.22], [0.36, 7.66, 6.1], [4.81, 1.15, 0.61], [6.64, 2.07, 8.67], [5.84, 4.27, 3.69], [8.77, 7.68, 0.78], [6.33, 9.6, 2.32], [1.13, 3.83, 7.35], [4.76, 3.46, 6.43], [2.42, 0.96, 2.13], [1.27, 8.88, 0.21], [5.62, 6.08, 3.64], [1.69, 3.49, 0.16], [5.46, 7.38, 8.54], [4.6, 10.28, 7.86], [9.42, 0.42, 0.04], [1.15, 0.55, 5.68], [0.85, 0.57, 2.76], [4.45, 6.25, 0.67], [6.91, 6.91, 7.72]], "Fe": [[7.9, 1.73, 10.25], [4.01, 7.1, 2.6], [4.92, 2.34, 4.59], [2.09, 8.76, 5.56], [4.82, 2.84, 2.28], [7.27, 8.07, 9.46], [0.5, 6.92, 0.9], [4.34, 0.18, 2.61], [10.25, 4.54, 0.37], [9.23, 7.21, 2.97], [3.11, 2.23, 0.75], [10.07, 2.36, 9.59], [8.8, 7.8, 7.28], [5.04, 8.85, 0.77], [10.06, 9.19, 1.73], [5.19, 5.87, 6.94], [1.57, 5.2, 9.12], [2.17, 9.1, 2.22], [7.67, 9.58, 5.73], [4.21, 7.33, 5.21], [7.19, 2.75, 3.57], [5.63, 4.99, 1.77], [2.49, 0.44, 4.18], [1.3, 4.37, 5.13], [0.16, 1.99, 6.95], [3.22, 4.39, 7.48], [0.12, 9.56, 4.2], [6.65, 3.97, 5.66], [0.24, 5.7, 7.13], [5.94, 0.23, 9.43], [5.86, 3.03, 0.1], [4.4, 2.03, 8.5], [8.05, 5.25, 7.26], [6.22, 1.48, 6.64], [0.66, 0.19, 8.77], [2.82, 7.49, 0.44], [3.76, 6.37, 8.94], [2.61, 2.74, 3.35], [3.83, 4.22, 9.97], [6.53, 1.21, 1.71], [8.36, 5.67, 1.08], [8.56, 1.49, 5.29], [6.5, 0.61, 4.04], [9.15, 3.88, 5.38], [2.5, 0.16, 7.27], [6.15, 8.86, 7.34], [2.37, 6.39, 6.38], [10.2, 9.66, 6.64], [0.67, 2.74, 1.92], [8.42, 3.35, 1.57], [8.22, 2.76, 7.51], [5.91, 3.92, 8.08], [7.79, 9.67, 0.8], [9.65, 8.74, 9.62], [1.01, 0.65, 0.7], [8.08, 9.28, 3.4], [6.21, 5.77, 9.67], [9.28, 6.27, 9.19], [9.11, 1.09, 2.43], [5.6, 8.56, 3.85], [7.82, 5.07, 3.43], [3.8, 8.31, 7.6], [2.03, 2.35, 8.76], [0.49, 2.04, 4.35], [9.76, 6.19, 5.04], [1.77, 7.0, 3.72], [8.03, 4.07, 9.5], [10.28, 4.94, 2.86]], "Nb": [[1.36, 7.88, 8.34], [3.88, 4.85, 4.62], [2.48, 5.02, 1.77], [3.17, 10.11, 9.8], [4.53, 10.05, 5.55], [2.71, 2.35, 6.05], [6.74, 7.3, 1.93], [7.13, 6.95, 5.23], [8.27, 0.22, 8.16]]}}, "density": {"method": "The volume that VASP's r²SCAN gave after the learned potential's quench.", "known_error": "Against 31 measured amorphous metals it was 3% high on average, and its root-mean-square error in a change was 9%.", "g_per_cm3": 7.42}}